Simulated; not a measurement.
{"formula": "PuSe2", "space_group": "P4/nmm", "property": "orbital make-up of the electronic states", "method": {"name": "r²SCAN, with Löwdin's projections of the states", "program": "our DFT code", "known_error": "In our tests on 61 crystals, our DFT code and VASP agreed within 0.05 eV on a centre and 1 point on a share nine times in ten, but another choice of orbitals often changes a share by 10 to 60% of itself, and typically moves a centre by 0.1 eV, or by 0.3 for an early metal's d and 0.7 for a metal's p."}, "notes": ["Our DFT code projects the states on free atoms' orbitals, made orthogonal by Löwdin's method, and our own script averages over energy, so counts and shares are approximate.", "A shell's centre is the mean energy of the middle 80% of its filled states, over all its element's atoms, and its marks are the means around their 10% and 90% points. Its count includes its share of the bonds, so a formally empty shell has one too.", "Energies are from the Fermi level, and states are counted down to −12 eV, or −17 for Pu 6d and Se 4p. A shell may have gaps between its marks, so its centre is a mean and needn't be a level. Weight in a distant band can pull a mark far out, and the centre too.", "In reality the 5f states of Pu are much changed by spin–orbit coupling and by correlation, which are left out, so their figures are only a rough guide.", "Densities of states are of both spins, and are converged to about 5%, except beside narrow peaks and in dips. Those at the Fermi level are averaged over about 0.1 eV, so beside a steep edge they take in its tail.", "The rest of the states lies in shells that aren't named, such as most elements' outer s, or in no orbital, as between the atoms. Most metals' empty p shells aren't projected on, so their neighbours' counts and shares take in part of that weight.", "The d shell of Pu is wide enough to take in part of the neighbours' states, so its weight in the filled states and at the Fermi level can be too high.", "These states are calculated without spin–orbit coupling, which would split Se 4p.", "The remaining notes are on the crystal's structure and ground state.", "A real form can lie above another if it is made at high pressure or temperature. DFT can also misrank two forms, as r²SCAN puts rutile above anatase, and hcp Co above bcc.", "A partly filled 5f shell has several states in r²SCAN, and a calculation can end in one that is up to 0.1 eV per atom above the lowest, with another gap and another ranking of the magnetic orders.", "r²SCAN puts the filled 5f levels of plutonium too high and the empty ones too low, which can close a gap, and then makes its magnetic order unreliable.", "r²SCAN can give a metal moments that are too large, or that the real one lacks, and can choose the wrong order."], "caution": "The crystal's structure or ground state is in some doubt; see the notes after the results.", "structure": {"origin_choice": 2, "cell": {"a": 4.135, "c": 8.397}, "sites": [["Pu", "2c", 0.25, 0.25, 0.2752], ["Se", "2a", 0.75, 0.25, 0], ["Se", "2c", 0.25, 0.25, 0.6379]], "relaxed_in": "r²SCAN", "starting_structure": "a calculated one from the Materials Project"}, "values": {"filled_shells": {"Pu 6d": {"electrons_per_atom": 2.1, "centre_eV": null, "lower_mark_eV": null, "upper_mark_eV": -2.0}, "Pu 5f": {"electrons_per_atom": 5.3, "centre_eV": -1.29, "lower_mark_eV": -2.5, "upper_mark_eV": -0.6}, "Se 4p": {"electrons_per_atom": 4.3, "centre_eV": -3.37, "lower_mark_eV": -5.4, "upper_mark_eV": -1.5}}, "states_at_the_fermi_level_per_eV_per_atom": null, "mean_states_per_eV_per_atom_in_ranges_from_the_fermi_level": {"−1.5 to 0 eV": 1.01, "−0.3 to 0 eV": 0.3, "0 to 0.3 eV": 1.05, "0 to 1.5 eV": 0.64}, "shares_at_the_fermi_level_percent": {"Pu 5f": 78, "Se 4p": 17, "Pu 6d": 4, "the rest": 2}, "states_at_the_fermi_level_per_eV_per_atom_of_its_element": null}, "ground_state": {"method": "r²SCAN", "program": "our DFT code", "energy_above_hull_meV_per_atom": 13, "magnetic_order": "ferromagnetic"}, "notes_on_the_results": {"notes": ["Part of Pu 6d lies far down, among the s bands, which pull its lower mark down to −13.4 eV, and can pull its centre too, which comes out at −5.30 eV, so neither is given as a value.", "No value is given for the states at the Fermi level, since the states vary too steeply with energy there for an average to describe them.", "Within 1.5 eV of the Fermi level the density of states, per eV and atom and averaged over about 0.1 eV, is highest (1.97) at −1.10 eV. It stays above half of that from −1.78 to −0.63 eV, which reaches beyond those 1.5 eV. Within 1.5 eV of the Fermi level it is lowest (0.24) at +1.40 eV.", "The remaining notes are on the crystal's structure and ground state.", "The crystal lies 13 meV per atom above another structure of this formula, one built by analogy with a form of NdSe₂, in space group P2_1/c.", "The ground state's moments on plutonium are the spins alone, without the orbital moments that spin–orbit coupling brings. The real moments on plutonium, and their order, may be quite different, or they may vanish."]}, "run_times": {"this_property": ["Our DFT code, r²SCAN single point with density of states (6 atoms, 405 k-points, 2,048-point k-mesh for the density of states, spin-polarised): 18 s on 16 vCPUs (AMD EPYC)."]}}